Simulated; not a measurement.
{"formula": "Li3Zn2SbO6", "space_group": "C2/m", "property": "point defect", "of": {"defect": "Sb vacancy"}, "method": {"name": "r²SCAN supercell at one k-point, searched from several starting structures in PBEsol, corrected for its size, and set against HSE06's band edges", "program": "VASP 6.6.1, with our DFT code for the band edges and the permittivity, our DFT code for the search for higher spins, and pydefect 0.10.1 for the correction", "known_error": "This sort of defect wasn't checked systematically, but donors' levels deeper than 0.1 eV were 0.4 eV from measured ones on average, and anion vacancies' 0.6 eV, and localised holes were up to 0.8 eV too deep; formation energies were 0.5 eV off for Schottky and Frenkel pairs, nearly all in halides, and a like calculation of neutral oxygen vacancies was 0.8 eV off."}, "notes": ["Charges from +3 to −5 were calculated, in a supercell of 96 atoms whose images lie 10.4 Å apart. There, at one mean-value k-point, away from Γ, VASP relaxed 75 defect structures with PBEsol, and then, with r²SCAN, the best at each charge that the defect held. A relaxation stops, often at its first step in the second functional, once it is predicted to gain under 4 meV more in the first or 8 meV in the second, and that gain is counted. One that runs out of steps may have up to 50 meV left. The size correction (after Kumagai and Oba) uses a static permittivity of 14 to 25 by axis.", "The remaining notes are on the crystal's structure and ground state.", "The gap in r²SCAN is typically 20 to 30% too narrow, by our tests."], "caution": "Some of these results are doubtful; see the notes after them.", "structure": {"cell": {"a": 5.246, "b": 9.035, "c": 5.181, "beta": 110.21}, "sites": [["Li", "2a", 0, 0, 0], ["Li", "4g", 0, 0.329, 0], ["Zn", "4h", 0, 0.1664, 0.5], ["Sb", "2d", 0, 0.5, 0.5], ["O", "4i", 0.263, 0, 0.7284], ["O", "8j", 0.235, 0.3425, 0.7356]], "relaxed_in": "r²SCAN", "starting_structure": "a calculated one from the Materials Project"}, "values": {"host_band_gap_eV": 4.55, "stable_charges": null, "transition_levels": [{"charges": "-3/-4", "above_valence_band_eV": null, "below_conduction_band_eV": null}, {"charges": "-4/-5", "above_valence_band_eV": 2.73, "below_conduction_band_eV": 1.81, "kind": "hole localised at the defect"}], "formation_energy_with_fermi_level_at_valence_band_top_eV": {"-1": 8.24, "-3": null, "-4": null, "-5": null}, "formation_energy_with_fermi_level_in_mid_gap_eV": null, "growth_for_these_energies": {"favours_the_defect": "most", "chemical_potentials_from_elements_at_0_K_eV": {"Sb": -4.07}, "in_equilibrium_with": ["the phases into which the crystal would decompose, in its place", "O₂ gas at 1000 K and 1 bar", "solid Li₃SbO₄ from the Materials Project", "solid Li₅SbO₅ from the Materials Project"]}, "opposite_growth": {"chemical_potentials_from_elements_at_0_K_eV": {"Sb": 0.0}, "in_equilibrium_with": ["the phases into which the crystal would decompose, in its place", "elemental Sb"], "adds_to_formation_energy_eV": 4.07}, "unpaired_electrons": {"-4": null, "-5": null}}, "ground_state": {"method": "r²SCAN", "program": "our DFT code", "energy_above_hull_meV_per_atom": 13, "magnetic_order": "none"}, "notes_on_the_results": {"notes": ["Aligned by the mean electrostatic potential, HSE06's valence-band top lies 0.94 eV below r²SCAN's, and its conduction-band bottom 0.28 eV above r²SCAN's, whose gap is 3.33 eV with the supercell's settings. These values leave out spin–orbit coupling, which hardly changes the ground state's gap. Unless it is said below, a deep level stays put while those edges move, so its depth changes by that edge's shift.", "The level (−3/−4) isn't given: a further hole may well be held like the one before it, but this method can't show how deeply. At the level (−4/−5) the hole is localised on a single O (one with 3 Li and 2 Zn neighbours). Its energy is taken from the orbital that it empties, in the distorted cell with that orbital filled, since r²SCAN would spread it out, and moves with the valence-band top from r²SCAN to HSE06.", "At a charge of −5, its 6 nearest O (at first 2.00 Å away) move about 0.3 Å outwards. At a charge of −1, one O atom nearby moves 1.7 Å, into the empty site, and then has 2 O at 1.48 Å. At a charge of 0, with one unpaired electron and 75% of the atoms' spin on three O, one O atom nearby moves 1.7 Å, into the empty site, and then has 2 O at 1.38 Å. At a charge of +2, with three unpaired electrons and 86% of the atoms' spin on five O, one O atom nearby moves 1.6 Å, and then has 1 O at 1.34 Å, while one other O atom moves 1.5 Å towards the site, and 4 atoms have between them formed 2 O–O bonds of 1.34 to 1.37 Å. At a charge of +3, with two unpaired electrons and 76% of the atoms' spin on four O, one O atom nearby moves 2.2 Å, into the empty site, and then has 2 O at 1.41 Å, while one other O atom moves 2.0 Å, and 5 atoms have between them formed 3 O–O bonds of 1.36 to 1.42 Å. At a charge of −4 the defect has the localised hole. 78% of its orbital is on one O. The O's 3 bonds to Li, of 1.89 to 1.92 Å, lengthen by between 0.14 and 0.37 Å, and its 2 bonds to Zn, of 1.96 Å, lengthen by 0.10 Å. The O moves 0.21 Å relative to those neighbours.", "These energies put the crystal 13 meV per atom above its competing phases of other formulas, which is within the functional's error, so it is taken as level with them, which narrows the chemical potentials' range or fixes them.", "Where a closed shell's last filled and first empty orbitals lay close in energy and were at least partly localised, our DFT code relaxed it in r²SCAN both without spin and as a triplet. For the charge of +3, where they lay 0.43 eV apart, the triplet was then relaxed in VASP too, and there it lies 0.31 eV lower than the closed shell, and so takes its place. For the charge of +1, where they lay 0.01 eV apart, the triplet was then relaxed in VASP too, and there it lies 0.38 eV lower than the closed shell, and so takes its place. No state with opposed spins and no net moment was sought.", "The following capture's numbers are only for information, and aren't settled, since the energy of one of its two charges isn't. At a charge of −2 the defect can capture a hole from the valence-band top, which frees 2.41 eV. The atoms then rearrange, by 13.8 amu^½ Å in mass-weighted distance, and give 1.58 eV to phonons, so the emission peaks at 0.84 eV. Of that relaxation, 0.40 eV is the correction for the cell's size, mostly for the ions' polarisation beyond it. The motion and its forces are only those within the cell. An atom moves by 1.5 Å or more, so that distance is too long if a like site lies nearer. By the forces that set off that motion, the phonons' mean energy is 25 meV, and so the Huang–Rhys factor is 64. That makes the band 0.46 eV wide at half its height in the cold, and 0.70 eV at 300 K. The two states' parabolas cross 0.11 eV up, which is the classical barrier to capture without light. Any error in HSE06's gap passes into these energies. This capture is at the level (−1/−2), 2.41 eV above the valence-band top and 2.13 eV below the conduction-band bottom. That isn't among the levels above, since the state at a charge of −2 seems to miss being stable by 0.36 eV (which isn't settled) where it comes nearest. In that state, with one unpaired electron and 69% of the atoms' spin on two O, one O atom nearby moves 1.7 Å, and then has 1 O at 1.42 Å.", "At a charge of +1 at least one starting structure didn't settle, or rearranged the whole cell, and is left out. At a charge of −3 or above, the vacancy's holes can bond the anions around it in many ways. So further starting structures brought those anions together, or moved one towards the empty site. The most promising new structures, if any, were also relaxed in r²SCAN, and count where it finds them clearly lower. A still lower one isn't ruled out. At a charge of −5 the correction for the cell's size is 4.7 eV. It takes the charge as a point, and hasn't been tested here at so high a charge, so what rests on that state is less sure than usual.", "This method gives each carrier all of its band edge's move from r²SCAN to HSE06, or none of it, though a carrier may really take a part. Carriers that several atoms near the defect share are given none, which may leave the calculated state too low at a charge of +3, +2, 0 and −2. So the energy at a charge of +3, +2 or 0 turns on that, and isn't settled. That leaves the list of stable charges and the levels (+3/+2), (+2/0) and (0/−1) unsettled.", "States at a charge of +1 and −3 aren't counted, since this method can't put a further, loosely held hole on the same footing as the trapped first one.", "At a charge of +2, but for the move of the valence-band top to HSE06's, holes are bound hardly more deeply than in the perfect crystal, if at all, and may lie on the host. So that charge isn't counted. With the Fermi level at the conduction-band bottom, Zn on Sb's site and a distant vacancy of Zn together seem to cost less, so there this vacancy may turn into such a pair. By this method a hole also traps itself in the perfect crystal, by 0.65 eV, so no more than the rest of its depth binds it to the defect. Whether a charge more positive than −3 is stable isn't known, since that turns on an energy that this method can't give.", "These numbers aren't settled, and are only for information. The charges that came out stable are +3, +2, 0, −1, −4 and −5. Counted from the valence-band top, the runs put the level (+3/+2) at 0.77 eV, the level (+2/0) at 0.92 eV, the level (0/−1) at 1.69 eV and the level (−1/−4) at 2.06 eV.", "O₂ is taken as no richer than at 1000 K and 1 bar, and all else is at 0 K. With the Fermi level near enough to the conduction-band bottom its energy is below zero, so it would form until it had pushed the Fermi level back.", "The size correction reaches 4.7 eV, so the energy at a charge of −5 is less sure. Each charge's spin was chosen at a k-point that splits degenerate levels, and in PBEsol unless another came close there or a triplet was run as above, so a higher one may be the true one. Only the nearest neighbours are listed, so longer bonds may be left out. HSE06 often makes so wide a gap too narrow, by a few tenths of an eV or, in the widest, by over 2 eV, so levels may lie further from one edge or both than is given, and one just inside the true gap may be missed. The edges' error also passes into the formation energies of charged states, and of those with a shallow or localised carrier.", "Separate calculations, on this crystal or similar ones, suggest that, at a charge of −3, −4 or −5, the vacancy may have a lower structure than this search found, in which an atom of another element has left its own site for the empty one. So the values that this is estimated to change most aren't given, and others may be off by some tenths of an eV. The other values and notes are for the structures that were found, which may persist behind a barrier that wasn't calculated."]}, "run_times": {"this_property": ["Our DFT code, r²SCAN single point (12 atoms, 100 k-points): 9 s on 4 vCPUs (AMD EPYC).", "Our DFT code, HSE06 single point with band energies (12 atoms, 40 k-points, bands at 2 k-points): 23 s on 16 vCPUs (AMD EPYC).", "Our DFT code, r²SCAN single point with band energies (12 atoms, 180 k-points, bands at 4 k-points): 12 s on 4 vCPUs (AMD EPYC).", "Our DFT code, r²SCAN DFPT Γ-point phonons, permittivity and Born charges with their ground state (12 atoms, 100 k-points, further k-points of its own for the field's response): 21 s on 16 vCPUs (AMD EPYC).", "pydefect, finite-size charge corrections, 99 runs: 2 to 5 s each on 4 vCPUs, summing to 4.1 min.", "Our DFT code, r²SCAN relaxation of a supercell's atoms, to compare its spins, 4 runs (95 atoms, 1 k-point): from 2.2 min (3 steps) to 8.5 min (spin-polarised, 7 steps) on 4 vCPUs (Intel Xeon), summing to 22 min.", "Its runs, timed or not, include those on the perfect crystal, and any on an element, but not those behind its hull of competing phases."]}}